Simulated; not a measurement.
{"property": "formation energy and charge levels of a defect in a 2D semiconductor or insulator", "host": "monolayer MoTe₂ (2H)", "formula": "MoTe2", "defect": "Ta on a site of Mo beside a vacancy on a site of Te", "symbol": "Ta_Mo–v_Te", "series": ["Atoms on a site of Mo, beside a vacancy on a site of Te, in monolayer MoTe₂, with what is put in changing", "Monolayers with Ta on the site of a cation beside a vacancy on the site of an anion, with the host changing"], "method": "Plane-wave PAW DFT in our DFT code, on a free-standing monolayer that repeats only in its plane, with no symmetry and no vibrations. r²SCAN+rVV10 made 95 rough relaxations in a cell of 36 sites at one k-point, from different sites, remade bonds, random moves and net spins, and from the lowest neutral shapes among 120 relaxations in the learned potential PET-MAD and in another. r²SCAN+rVV10 relaxed the lowest few at each charge in the main cell of 108 sites at Γ, and HSE06, which has no dispersion here, relaxed the lowest few of those, and each charge's shape at the next. r²SCAN+rVV10 also tried HSE06's lowest. rev-vdW-DF2 relaxed only r²SCAN+rVV10's lowest, or failing that HSE06's. Each of these three functionals has its own lattice, which is held. Forces were brought under 0.025 eV/Å. The charges from −2 to +2 were tried. The screened hybrid is a single point on HSE06's structure. It is r²SCAN with a share of exact exchange that follows the sheet's calculated screening, from 5% at short range to 100% at long range. Spin–orbit coupling is only in the values that name it, which are single points with any moment along the normal. Each listed charge's lowest state in the main cell was tested by our DFT code's search for lower electronic states. A charged cell is corrected to a lone defect by our own form of the dielectric-slab correction (after Komsa and others, Phys. Rev. X 4, 031044), with r²SCAN+rVV10's static polarisabilities and the far atoms' potentials.", "lab_check_and_known_error": "This kind missed its lab check for levels, sites and ionisation energies, and passed it for the type of doping. The levels were measured by tunnelling in Mo and W dichalcogenides on substrates, while these sheets are free, and are themselves uncertain by 0.1 to 0.35 eV. With spin–orbit shifts added, HSE06's one-electron levels missed 21 measured depths by 0.30 eV on average (14% of the gap, against a mark of 10%), mostly by being shallower, and ordered 87% of clearly different pairs rightly. Its charge transition levels missed 12 by 0.29 eV (15%), the screened hybrid's by 0.27 (14%), and both ordered only 55% rightly. HSE06 had the measured type of doping in 24 of 26 cases, and the site, shape or spin in 10 of 14, some of them measured on thicker crystals, and two hosts' ionisation energies missed by 3% on average. Before doubtful measurements were set aside those were 25 of 29, 10 of 15 and, for three hosts, 6%. No formation energy was checked against a measurement. In r²SCAN+rVV10, and mostly in Mo and W dichalcogenides, a cell about twice as large moved formation energies and levels by 0.02 eV on average (under 1% of the mean energy or gap), though a shallow carrier's can move by 0.2. In that functional VASP repeated 49 formation energies to 0.02 eV on average (0.7% of their mean size), and 99 levels to under 0.01 eV (0.3% of the gap). In 59 cases from across this kind, a search with three times the starts found an HSE06 state that was over 0.1 eV lower (4% of a typical gap) at 10 of 195 charges, by up to 0.85 eV, though at none in a Mo or W dichalcogenide.", "definitions": "A defect counts as named while its guests stay near their sites and no other atom leaves its own by most of a bond. Other defects of the same atoms, such as swaps, weren't searched in full. Charge transition levels are thermodynamic, between the lowest shapes and spins found at each charge, and include the weakly screened energy of charging a sheet in vacuum. Of the band gaps, only the screened hybrid's and G₀W₀'s have that energy too, so a level just beyond another method's edge (a negative depth) can be inside a free sheet's gap. The screened hybrid's depths can be a few tenths of an eV too large, as its gap is mostly wider than G₀W₀'s and lacks spin–orbit coupling. A substrate or a dielectric would narrow the gap, and make donors and acceptors shallower. A carrier spreads over the cell if its mean weight on the outer half of the atoms is over 60% of that on all. A charge that is only such a carrier isn't counted, and a method that doesn't hold a charge has no value for its levels. A defect that is positive at mid-gap acts as a donor, and one that is negative as an acceptor, while a neutral one may still be a deep trap. There two charges are given where a level lies within 0.1 eV, and a neutral defect's spread carrier counts as given up. The screening length is 2π times the in-plane polarisability. One-electron levels are Kohn–Sham eigenvalues above that method's valence band, aligned by the far atoms with no charge correction. They're among the ten bands on either side of the last filled one, less those that spread over the cell. Without spin or spin–orbit coupling each holds two electrons. HSE06's solid reservoirs have r²SCAN+rVV10's cells, which are scaled to its own minimum unless they hold layers, chains or molecules. In a limit that is rich in one of the host's elements, the monolayer sets the other's, and no further compound is considered. A method in which the monolayer is unstable against its elements has no such limits. Heights count from the bent sheet, and nearest atoms are in Å from the defect's middle, with z along the normal. Moments are Hirshfeld's. A small v is a vacancy.", "notes": ["Ta_Mo–v_Te(+1) is counted, in r²SCAN+rVV10 and the runs that start from it, with a net spin of 0 μB.", "Ta_Mo–v_Te(-2) has opposed moments in HSE06, which favours them, so it may be a broken-symmetry stand-in for the true spin state. Its largest moment is 0.8 μB there, and 0.7 in r²SCAN+rVV10.", "At the charge +2, r²SCAN+rVV10 didn't hold a further hole at the defect.", "In the screened hybrid the charge +1 is stable over less than 0.15 eV, which is within the method's error."], "host_values": {"lattice_constants_Å": {"HSE06": [3.512], "r²SCAN+rVV10": [3.54], "rev-vdW-DF2": [3.538]}, "bonds_in_HSE06_Å": {"Mo–Te": [2.7]}, "band_gap_eV": {"HSE06": 1.57, "screened hybrid": 1.9, "r²SCAN+rVV10": 1.17, "rev-vdW-DF2": 1.11, "r²SCAN+rVV10 with spin–orbit coupling": 1.04, "G₀W₀ from r²SCAN, on HSE06's structure": 1.67}, "valence_band_from_the_vacuum_eV": {"HSE06": -5.22, "screened hybrid": -5.4, "r²SCAN+rVV10": -5.08, "rev-vdW-DF2": -5.08, "r²SCAN+rVV10 with spin–orbit coupling": -4.95}, "static_screening_length_in_r²SCAN+rVV10_Å": 67.6, "carriers_trapped_by_the_perfect_sheet": {"about": "In the same cells and methods, the sheet with no defect was searched for a pair of holes or of electrons that traps itself, from joined atoms and broken bonds, and in HSE06 for a single carrier, from a few distortions. A positive depth means that they are lower trapped than in the band, and a negative one that the state is metastable. No barrier to trapping was calculated, and none of this was checked against a measurement.", "states": [{"carriers": "an electron", "structure_in_HSE06": "No bond is made or broken. The largest moment is 0.78 μB, on Mo.", "transition": "(0/-1)", "below_the_conduction_band_eV": {"HSE06": -0.06, "screened hybrid": 0.02}}, {"carriers": "two electrons", "structure_in_HSE06": "No bond is made or broken. The largest moment is 0.80 μB, on Mo.", "transition": "(0/-2)", "below_the_conduction_band_eV": {"HSE06": -0.33, "screened hybrid": -0.24}}]}, "formation_energy_eV_per_formula_unit": {"HSE06": -1.0, "r²SCAN+rVV10": -0.66, "rev-vdW-DF2": -0.53}}, "formation_energy_when_neutral_eV": {"from bcc Ta, bcc Mo and solid Te (P3_121)": {"HSE06": 2.17, "r²SCAN+rVV10": 2.25, "rev-vdW-DF2": 2.19}, "on the two limits": "They are lower bounds, since a guest's own compounds with the host's elements may form first, which can raise them by several eV.", "Mo-rich, with Ta from bcc Ta": {"HSE06": 1.67, "r²SCAN+rVV10": 1.92, "rev-vdW-DF2": 1.93}, "Te-rich, with Ta from bcc Ta": {"HSE06": 1.17, "r²SCAN+rVV10": 1.59, "rev-vdW-DF2": 1.66}}, "energy_to_part_it_into_its_two_neutral_defects_eV": {"HSE06": 0.22, "r²SCAN+rVV10": 0.17, "rev-vdW-DF2": 0.14}, "charge_with_the_Fermi_level_at_mid_gap": {"HSE06": "-1", "screened hybrid": "-1", "r²SCAN+rVV10": "-1", "rev-vdW-DF2": "-1"}, "charges_stable_within_the_gap": {"HSE06": [0, -1], "screened hybrid": [1, 0, -1]}, "charge_transition_levels": [{"transition": "(+1/0)", "caution": "Some of these results are doubtful; see the notes after them.", "from_the_vacuum_eV": {"HSE06": -5.34, "screened hybrid": -5.29, "r²SCAN+rVV10": -5.32, "rev-vdW-DF2": -5.29}, "above_the_valence_band_eV": {"HSE06": -0.12, "screened hybrid": 0.11, "r²SCAN+rVV10": -0.25, "rev-vdW-DF2": -0.21}, "below_the_conduction_band_eV": {"HSE06": 1.69, "screened hybrid": 1.8, "r²SCAN+rVV10": 1.42, "rev-vdW-DF2": 1.32}, "notes_on_the_results": {"caution": ["At the charge +1, r²SCAN+rVV10 has another shape or spin than HSE06, and rev-vdW-DF2 starts from that. At the charge +1 the carrier is lower when spread over the cell in r²SCAN+rVV10, where a higher state that holds it is counted."]}}, {"transition": "(0/-1)", "from_the_vacuum_eV": {"HSE06": -4.65, "screened hybrid": -4.63, "r²SCAN+rVV10": -4.66, "rev-vdW-DF2": -4.72, "r²SCAN+rVV10 with spin–orbit coupling": -4.62}, "above_the_valence_band_eV": {"HSE06": 0.56, "screened hybrid": 0.77, "r²SCAN+rVV10": 0.42, "rev-vdW-DF2": 0.36, "r²SCAN+rVV10 with spin–orbit coupling": 0.33}, "below_the_conduction_band_eV": {"HSE06": 1.01, "screened hybrid": 1.13, "r²SCAN+rVV10": 0.76, "rev-vdW-DF2": 0.75, "r²SCAN+rVV10 with spin–orbit coupling": 0.71}}, {"transition": "(-1/-2)", "from_the_vacuum_eV": {"HSE06": -3.42, "screened hybrid": -3.36, "r²SCAN+rVV10": -3.4, "rev-vdW-DF2": -3.32, "r²SCAN+rVV10 with spin–orbit coupling": -3.38}, "above_the_valence_band_eV": {"HSE06": 1.79, "screened hybrid": 2.03, "r²SCAN+rVV10": 1.68, "rev-vdW-DF2": 1.76, "r²SCAN+rVV10 with spin–orbit coupling": 1.57}, "below_the_conduction_band_eV": {"HSE06": -0.22, "screened hybrid": -0.13, "r²SCAN+rVV10": -0.5, "rev-vdW-DF2": -0.65, "r²SCAN+rVV10 with spin–orbit coupling": -0.53}, "notes_on_the_results": {"caution": ["In HSE06 and the screened hybrid the perfect sheet's own level for trapped electrons is deeper than this one or within 0.2 eV of it, so in this step the defect holds them little better, if at all."]}}], "agreement_of_the_methods": "HSE06, r²SCAN+rVV10 and rev-vdW-DF2 agree on the sign of the formation energy from the elements, and span 0.08 eV, or 4% of the largest. HSE06, screened hybrid, r²SCAN+rVV10 and rev-vdW-DF2 agree on its charge at mid-gap. From the vacuum, the 4 functionals' (+1/0) levels span 0.05 eV, or 3% of HSE06's gap. From the vacuum, the 4 functionals' (0/-1) levels span 0.09 eV, or 6% of HSE06's gap. From the vacuum, the 4 functionals' (-1/-2) levels span 0.10 eV, or 6% of HSE06's gap.", "states": [{"charge": 1, "method": "HSE06", "net_spin_μB": 2, "structure": "One Ta lies 0.05 Å along the normal and 0.30 Å sideways from a site of Mo, with 5 Te at 2.72, 2.78 (×2) and 2.80 (×2) Å and 6 Mo at 3.06, 3.10, 3.51, 3.53 and 3.83 (×2) Å. A site of Te is empty, and around it Mo–Mo is 3.10 Å, against 3.51 Å in the perfect sheet. The two sites are 2.70 Å apart. Of the host's atoms, these have drawn together: Mo–Mo from 3.51 to 3.10 Å.", "largest_moments_μB": ["Mo 0.50", "Mo 0.47", "Mo 0.38", "Mo 0.37", "Mo 0.15", "Mo 0.09", "Mo -0.08"], "Bader_charges_e": ["Ta +1.20"], "one_electron_levels_in_the_gap_eV": {"HSE06": ["1.32: up, empty, 69% on Mo, 27% on Te", "1.42: up, empty, 73% on Mo, 25% on Te", "1.46: up, empty, 70% on Mo, 26% on Te", "0.36: down, empty, 70% on Mo, 29% on Te", "0.64: down, empty, 61% on Mo, 30% on Te, 9% on Ta", "1.45: down, empty, 65% on Mo, 30% on Te, 5% on Ta"]}, "charge_correction_eV": 0.61, "nearest_atoms": ["Ta 0.00 -0.86 -0.13", "Te -1.71 -2.09 1.71", "Te 1.72 -2.09 1.70", "Mo -1.53 1.78 -0.13", "Mo 1.57 1.81 -0.19", "Te -0.01 0.92 -2.19", "Te -1.75 -2.19 -1.83", "Te 1.75 -2.19 -1.85", "Te 3.34 0.89 1.68", "Te -3.36 0.89 1.70", "Te 1.68 3.77 1.69", "Te -1.68 3.80 1.69", "Mo 3.50 -1.11 -0.09", "Mo -3.51 -1.14 -0.06", "Mo -1.81 -4.23 -0.01", "Mo 1.81 -4.24 -0.02"], "next_states_found": [{"higher_by_eV": {"HSE06": 0.1}, "net_spin_μB": 0, "structure": "One Ta lies 0.35 Å sideways from a site of Mo, with 5 Te at 2.71 and 2.80 (×4) Å and 4 Mo at 3.05 (×2) and 3.53 (×2) Å. A site of Te is empty, and around it Mo–Mo is 3.15 Å, against 3.51 Å in the perfect sheet. The two sites are 2.71 Å apart. Of the host's atoms, these have drawn together: Mo–Mo from 3.51 to 3.15 Å."}, {"higher_by_eV": {"HSE06": 0.14}, "net_spin_μB": 2, "structure": "One Ta lies 0.12 Å along the normal and 0.11 Å sideways from a site of Mo, with 5 Te at 2.71 (×2) and 2.74 (×3) Å and 6 Mo at 3.38 (×2), 3.46 (×2) and 3.64 (×2) Å. A site of Te is empty, and around it Mo–Mo is 3.52 Å, against 3.51 Å in the perfect sheet. The two sites are 2.71 Å apart."}]}, {"charge": 0, "method": "HSE06", "net_spin_μB": 1, "structure": "One Ta lies 0.31 Å sideways from a site of Mo, with 5 Te at 2.72 and 2.79 (×4) Å and 6 Mo at 3.10 (×2), 3.52 (×2) and 3.83 (×2) Å. A site of Te is empty, and around it Mo–Mo is 3.17 Å, against 3.51 Å in the perfect sheet. The two sites are 2.71 Å apart.", "largest_moments_μB": ["Mo 0.49", "Mo 0.49", "Mo -0.08", "Mo -0.08", "Mo 0.07", "Ta 0.07"], "Bader_charges_e": ["Ta +1.19"], "one_electron_levels_in_the_gap_eV": {"HSE06": ["1.36: up, empty, 68% on Mo, 28% on Te", "1.49: up, empty, 73% on Mo, 24% on Te", "0.63: down, empty, 61% on Mo, 30% on Te, 10% on Ta", "1.46: down, empty, 66% on Mo, 29% on Te, 5% on Ta"], "r²SCAN+rVV10 with spin–orbit coupling": ["0.17: empty", "0.95 (×2): empty"]}, "nearest_atoms": ["Ta 0.00 -0.86 -0.11", "Te 1.72 -2.09 1.71", "Te -1.72 -2.09 1.71", "Mo -1.58 1.81 -0.18", "Mo 1.58 1.81 -0.18", "Te 0.00 0.91 -2.17", "Te 1.75 -2.19 -1.83", "Te -1.75 -2.19 -1.83", "Te 3.34 0.89 1.69", "Te -3.34 0.89 1.69", "Te -1.68 3.78 1.68", "Te 1.68 3.78 1.68", "Mo -3.51 -1.12 -0.07", "Mo 3.51 -1.12 -0.08", "Mo 1.81 -4.24 -0.01", "Mo -1.81 -4.24 -0.01"], "next_states_found": [{"higher_by_eV": {"HSE06": 0.16}, "net_spin_μB": 1, "structure": "One Ta lies 0.09 Å along the normal from a site of Mo, with 5 Te at 2.72 (×3) and 2.75 (×2) Å and 6 Mo at 3.48 (×2) and 3.51 (×4) Å. A site of Te is empty, and around it Mo–Mo is 3.46 Å, against 3.51 Å in the perfect sheet. The two sites are 2.71 Å apart."}]}, {"charge": -1, "method": "HSE06", "net_spin_μB": 0, "structure": "One Ta lies 0.07 Å along the normal and 0.22 Å sideways from a site of Mo, with 5 Te at 2.73, 2.75 (×2) and 2.77 (×2) Å and 6 Mo at 3.19 (×2), 3.50 (×2) and 3.70 (×2) Å. A site of Te is empty, and around it Mo–Mo is 3.17 Å, against 3.51 Å in the perfect sheet. The two sites are 2.71 Å apart.", "Bader_charges_e": ["Ta +1.21"], "one_electron_levels_in_the_gap_eV": {"HSE06": ["1.55: empty, 73% on Mo, 24% on Te"], "r²SCAN+rVV10 with spin–orbit coupling": ["1.02 (×2): empty"]}, "charge_correction_eV": 0.65, "nearest_atoms": ["Ta 0.00 -0.91 -0.16", "Te 1.71 -2.04 1.71", "Te -1.71 -2.04 1.71", "Mo 1.58 1.86 -0.17", "Mo -1.59 1.86 -0.17", "Te 0.00 0.96 -2.15", "Te 1.75 -2.15 -1.88", "Te -1.75 -2.15 -1.88", "Te 3.35 0.92 1.68", "Te -3.35 0.92 1.68", "Te -1.68 3.82 1.69", "Te 1.68 3.83 1.69", "Mo -3.50 -1.09 -0.09", "Mo 3.50 -1.09 -0.09", "Mo -1.75 -4.16 -0.03", "Mo 1.75 -4.16 -0.03"]}, {"charge": -2, "method": "HSE06", "net_spin_μB": 1, "structure": "One Ta lies 0.24 Å sideways from a site of Mo, with 5 Te at 2.73 and 2.76 (×4) Å and 6 Mo at 3.21 (×2), 3.53 (×2) and 3.73 (×2) Å. A site of Te is empty, and around it Mo–Mo is 3.43 Å, against 3.51 Å in the perfect sheet. The two sites are 2.71 Å apart.", "largest_moments_μB": ["Mo 0.78", "Mo 0.78", "Mo -0.31", "Mo -0.12", "Mo -0.12", "Ta -0.11"], "Bader_charges_e": ["Ta +1.19"], "one_electron_levels_in_the_gap_eV": {"HSE06": ["0.01: up, filled, 63% on Mo, 31% on Te, 6% on Ta", "0.13: up, filled, 68% on Mo, 28% on Te, 5% on Ta", "0.50: up, filled, 67% on Mo, 29% on Te", "0.06: down, filled, 62% on Mo, 30% on Te, 8% on Ta", "0.14: down, filled, 68% on Mo, 27% on Te, 5% on Ta", "0.17: down, filled, 59% on Mo, 24% on Te, 17% on Ta"], "r²SCAN+rVV10 with spin–orbit coupling": ["0.00: filled", "0.05: filled", "0.12 (×2): filled", "0.57: filled"]}, "charge_correction_eV": 2.62, "nearest_atoms": ["Ta 0.00 -0.89 -0.13", "Te -1.72 -2.04 1.71", "Te 1.72 -2.04 1.71", "Te 0.00 0.97 -2.12", "Te -1.74 -2.15 -1.86", "Te 1.74 -2.15 -1.86", "Mo 1.71 1.82 -0.21", "Mo -1.72 1.82 -0.21", "Te -1.70 3.80 1.65", "Te 1.70 3.80 1.65", "Te 3.38 0.89 1.70", "Te -3.38 0.89 1.70", "Mo -1.76 -4.18 -0.02", "Mo 1.76 -4.18 -0.02", "Mo 3.52 -1.11 -0.09", "Mo -3.52 -1.11 -0.09"]}], "lowest_neutral_shapes_of_the_search": [{"method": "r²SCAN+rVV10, roughly, in the small cell", "above_the_lowest_eV": 0.0, "net_spin_μB": 1, "structure": "One Ta lies 0.32 Å sideways from a site of Mo, with 5 Te at 2.73 and 2.80 (×4) Å and 6 Mo at 3.11, 3.13, 3.53, 3.57, 3.84 and 3.88 Å. A site of Te is empty, and around it Mo–Mo is 3.20 Å, against 3.54 Å in the perfect sheet. The two sites are 2.71 Å apart."}, {"method": "r²SCAN+rVV10, roughly, in the small cell", "above_the_lowest_eV": 0.13, "net_spin_μB": 1, "structure": "One Ta lies 0.07 Å along the normal from a site of Mo, with 5 Te at 2.73 (×3) and 2.76 (×2) Å and 6 Mo at 3.48, 3.51, 3.53 (×2) and 3.55 (×2) Å. A site of Te is empty, and around it Mo–Mo is 3.50 Å, against 3.54 Å in the perfect sheet. The two sites are 2.72 Å apart."}, {"method": "r²SCAN+rVV10, roughly, in the small cell", "above_the_lowest_eV": 0.24, "net_spin_μB": 1, "structure": "One Te lies 1.79 Å inwards and 0.11 Å sideways from a site of Te, with 2 Mo at 2.57 and 2.62 Å and 1 Ta at 2.73 Å. One Ta lies 0.78 Å sideways from a site of Mo, with 7 Te at 2.71 (×4), 2.73 and 3.62 (×2) Å and 4 Mo at 2.96, 2.99, 3.50 and 3.52 Å. A site of Te is empty, and around it Mo–Mo is 4.42 Å, against 3.54 Å in the perfect sheet. Of the host's atoms, these have drawn together: Mo–Mo from 3.54 to 3.08 Å, Mo–Mo from 3.54 to 3.14 Å and Te–Te from 3.59 to 3.15 Å."}, {"method": "r²SCAN+rVV10, roughly, in the small cell", "above_the_lowest_eV": 0.42, "net_spin_μB": 3, "structure": "One Te lies in the sheet's middle plane, bridging two atoms, with 2 Mo at 2.58 and 2.62 Å and 1 Ta at 2.97 Å. One Ta lies 1.33 Å sideways from a site of Mo, with 4 Mo at 2.71 (×2) and 3.88 (×2) Å and 7 Te at 2.75 (×4), 2.97 and 3.07 (×2) Å. A site of Te is empty, and around it Mo–Mo is 4.10 Å, against 3.54 Å in the perfect sheet. A site of Te is empty, and around it Mo–Mo is 4.10 Å, against 3.54 Å in the perfect sheet. Of the host's atoms, these have drawn together: Mo–Mo from 3.54 to 3.19 Å."}], "run_times": ["r²SCAN+rVV10 single point in our DFT code (36 atoms): 14 s on 4 vCPUs (AMD EPYC).", "r²SCAN+rVV10 rough relaxations of the search, up to eight in turn, in our DFT code, 20 runs (35 atoms): 40 to 1,530 s each on 4 vCPUs (AMD EPYC, Intel Xeon).", "relaxations with a learned potential, and not DFT (35 atoms): 7 s on one shared H100.", "relaxations with the learned potential PET-MAD, and not DFT (35 atoms): 96 s on 16 vCPUs (AMD EPYC).", "r²SCAN+rVV10 single point in our DFT code, 6 runs (107 to 108 atoms): 40 to 249 s each on 16 vCPUs (AMD EPYC, Intel Xeon).", "r²SCAN+rVV10 relaxation in our DFT code, 15 runs (107 atoms): 70 to 721 s each on 16 vCPUs (AMD EPYC, Intel Xeon).", "HSE06 single point in our DFT code (108 atoms): 14 s on one H100.", "HSE06 relaxation in our DFT code, 7 runs (107 atoms): 208 to 1,261 s each on 16 vCPUs (AMD EPYC, Intel Xeon).", "HSE06 relaxation in our DFT code, 3 runs (107 atoms): 18 to 43 s each on one H200.", "HSE06 relaxation in our DFT code (107 atoms): 23 s on one H100.", "HSE06 search for a lower electronic state in our DFT code, 3 runs (107 atoms): 50 to 79 s each on one H200.", "HSE06 search for a lower electronic state in our DFT code (107 atoms): 205 s on one H100.", "r²SCAN+rVV10 search for a lower electronic state in our DFT code, 4 runs (107 atoms): 290 to 739 s each on 16 vCPUs (AMD EPYC).", "screened hybrid single point in our DFT code (108 atoms): 31 s on one H200.", "screened hybrid single point with a search for a lower electronic state in our DFT code, 3 runs (107 atoms): 50 to 151 s each on one H200.", "rev-vdW-DF2 single point in our DFT code (108 atoms): 26 s on 16 vCPUs (AMD EPYC).", "rev-vdW-DF2 relaxation with a search for a lower electronic state in our DFT code, 4 runs (107 atoms): 81 to 337 s each on 16 vCPUs (AMD EPYC, Intel Xeon).", "r²SCAN+rVV10 spin–orbit single point in our DFT code (108 atoms): 15 s on one H200.", "r²SCAN+rVV10 spin–orbit single point with a search for a lower electronic state in our DFT code, 3 runs (107 atoms): 21 to 48 s each on one H200.", "HSE06 search for a lower electronic state in our DFT code (107 atoms): 3,600 s on 32 vCPUs (Intel Xeon).", "screened hybrid single point with a search for a lower electronic state in our DFT code (107 atoms): 4,122 s on 32 vCPUs (AMD EPYC).", "r²SCAN+rVV10 spin–orbit single point with a search for a lower electronic state in our DFT code (107 atoms): 1,190 s on 32 vCPUs (AMD EPYC)."]}